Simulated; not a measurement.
{"material": "amorphous B₆₁C₂₁N₁₈ at 2.033 g/cm³", "nominal_atomic_percent": {"B": 61.0, "C": 21.0, "N": 18.0}, "how_its_cells_were_made": "Learned potentials (NEPs) cooled 6 melts of about 100 atoms (starting temperature 3200 to 3700 K) at 7 to 32 K/ps, at the stated density. Of several coolings of each, the amorphous one of lowest energy was annealed by the learned potential PET-MAD. The amorphous ones were 6 from NEP89. VASP, in r²SCAN+rVV10 without spin, then relaxed each glass's atoms at 0 K. Springs hindered gas molecules from forming while it was hot. The density is an input. So fast a quench leaves far more dangling bonds than a real film has, and the composition may really crystallise or unmix.", "cell": "Number 6 of 6. One cell's values scatter about the glass's.", "atoms_in_the_cell": {"B": 62, "C": 21, "N": 18}, "structure": {"method": "A learned potential's quench, last relaxed in r²SCAN+rVV10 by our DFT code.", "cubic_cell_side_angstrom": 9.863, "positions_angstrom": {"B": [[9.72, 9.32, 9.84], [7.57, 2.3, 3.44], [8.0, 3.3, 8.31], [5.45, 6.22, 9.53], [6.78, 8.76, 1.23], [7.05, 1.98, 5.97], [4.61, 2.56, 7.72], [4.18, 2.75, 0.79], [0.77, 1.4, 6.47], [1.43, 5.13, 2.39], [0.98, 8.93, 5.25], [0.04, 4.58, 8.55], [2.42, 9.25, 0.54], [1.82, 3.43, 0.76], [5.83, 1.83, 0.35], [4.26, 6.89, 4.06], [3.53, 5.21, 7.13], [2.88, 3.3, 2.99], [8.62, 1.36, 8.34], [5.81, 7.49, 3.17], [6.74, 3.4, 9.79], [4.49, 0.67, 5.54], [4.48, 7.93, 1.05], [8.21, 5.96, 1.48], [9.06, 0.92, 4.66], [1.49, 8.52, 7.81], [1.83, 3.57, 6.71], [2.8, 7.33, 6.04], [3.6, 7.64, 8.59], [8.73, 7.44, 8.71], [9.51, 6.42, 0.35], [3.75, 0.96, 3.93], [5.13, 8.96, 5.31], [5.36, 6.98, 7.05], [5.84, 4.78, 0.55], [6.98, 7.22, 9.02], [8.87, 5.43, 4.0], [9.66, 9.78, 7.29], [0.79, 7.31, 1.25], [8.08, 7.39, 0.55], [8.47, 1.81, 0.83], [6.88, 0.48, 0.72], [9.44, 4.6, 0.49], [0.55, 9.43, 2.67], [3.48, 3.18, 8.89], [7.57, 8.88, 9.66], [3.9, 9.37, 2.94], [6.11, 2.27, 8.43], [5.83, 4.55, 3.4], [5.17, 2.61, 4.07], [1.8, 7.34, 3.56], [2.53, 5.15, 4.74], [5.77, 3.28, 1.42], [7.01, 6.48, 3.86], [6.9, 7.29, 5.25], [1.6, 1.51, 8.83], [8.99, 4.75, 6.26], [4.14, 1.63, 9.22], [3.19, 2.05, 5.41], [6.61, 6.45, 0.9], [7.82, 6.08, 7.96], [5.58, 4.7, 8.69]], "C": [[6.23, 6.06, 8.02], [4.76, 8.45, 3.88], [5.38, 5.86, 3.7], [0.81, 8.91, 1.18], [0.28, 1.34, 7.92], [6.02, 7.99, 6.13], [9.83, 8.65, 8.35], [8.4, 0.47, 9.68], [8.6, 1.61, 2.39], [8.58, 4.72, 7.66], [8.42, 3.23, 0.04], [5.57, 2.14, 5.45], [1.93, 3.08, 9.06], [9.43, 0.75, 3.12], [3.76, 6.78, 7.19], [6.23, 3.14, 3.02], [2.78, 0.55, 9.24], [2.8, 6.68, 4.58], [7.39, 1.98, 7.53], [9.84, 0.16, 5.75], [2.66, 8.84, 8.8]], "N": [[2.18, 4.43, 3.48], [1.74, 8.25, 6.34], [2.96, 2.98, 1.58], [3.58, 8.91, 1.57], [3.63, 2.47, 3.95], [1.17, 8.64, 3.81], [1.87, 2.26, 6.08], [4.34, 7.15, 9.72], [0.83, 4.28, 1.35], [2.67, 4.6, 6.11], [7.92, 1.85, 4.8], [4.4, 2.04, 6.31], [5.87, 7.64, 1.67], [4.28, 4.2, 8.04], [1.35, 6.58, 2.39], [8.19, 5.94, 2.98], [1.19, 3.91, 8.07], [9.47, 4.89, 5.06]]}}, "density": {"method": "It's an input.", "g_per_cm3": 2.03}, "pressure": {"method": "The static pressure at that density, in r²SCAN+rVV10 by our DFT code.", "known_error": "It was within 1.5 GPa of VASP's in 19 films. It depends on the quench, and isn't a prediction of a deposited film's stress.", "gpa": -7.6}, "thermal_conductivity": {"method": "Calculated by the harmonic theory of Allen and Feldman, in r²SCAN+rVV10 without spin, by our plane-wave PAW DFT code. That relaxed the cell's atoms again at its volume, to 0.003 eV/Å, and found its force constants by perturbation theory, at 500 eV and the k-point (¼, ¼, ¼). They were interpolated to 4×4×4 wavevectors, with the long-ranged forces of the Born charges. A mode's diffusivity sums its couplings to the others by the heat flux, and we gave that sum's delta function a Gaussian's standard deviation of 2.2 meV, which is four spacings of the lower half of the modes. The modes have Bose–Einstein statistics, and the structure is frozen at every temperature. Anharmonicity, the long free paths of sound waves, any electrons' heat and a film's interfaces are left out.", "known_error": "It failed its check, and can read far too low. For 17 films of silicon nitride, silicon and carbon at room temperature, it gave a median 0.7 of the measured value, and 0.4 to 1.0 for eight in ten. It told them apart no better than one constant does. Hydrogenated silicon came out at a third of the measured value, and a bulk diamond-like carbon at under a tenth. Three carbon films read 0.8 to 1.5 at room temperature, and 0.4 to 0.9 at 100 K.", "cautions": ["Some of these results are doubtful; see the notes after them."], "at_300_k_w_per_m_k": 1.45, "along_x_y_and_z_at_300_k_w_per_m_k": [1.25, 1.32, 1.76], "by_temperature_w_per_m_k": {"100 K": 0.408, "150 K": 0.712, "200 K": 0.998, "250 K": 1.24, "300 K": 1.45, "400 K": 1.74, "500 K": 1.92, "600 K": 2.04}, "notes_on_the_results": {"cautions": ["In this cell, halving or doubling the Gaussian changes the value at 100 K by 18%."]}}, "dielectric_response": {"method": "Perturbation theory in r²SCAN+rVV10 by our DFT code, on a shifted 2×2×2 mesh, with the ions' part from the harmonic modes at Γ. One soft mode can dominate that part in a cell.", "known_error": "These weren't checked against measurements, and defect levels in a quenched cell's gap can inflate them. In 16 cells the electronic constant was a median 7% above that of a method in VASP, and the static one 11%.", "electronic_dielectric_constant": 7.61, "static_dielectric_constant": 10.4, "mean_born_charges_e": {"B": 1.25, "C": -1.75, "N": -2.27}}, "run_times": ["r²SCAN+rVV10 relaxation, perturbation theory with a field and Allen–Feldman sums in our DFT code (101 atoms): 430 s on 16 vCPUs (AMD EPYC)."]}